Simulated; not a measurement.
{"formula": "MgNiPdF6", "space_group": "P4_2nm", "property": "piezoelectric response", "method": {"name": "r²SCAN+U (U = 2.4 eV on Ni), from the Berry phases and stresses of strained cells, the Born charges and the vibrations at Γ, at 0 K, with those charges from Berry phases, and with the electronic permittivity in HSE06, in its magnetic order", "program": "dft", "known_error": "In our tests of r²SCAN on three crystals like wurtzite, d₃₃ was 2 to 20% from the measured one, and a soft crystal's coefficients, or those whose electrons' and atoms' parts largely cancel, can be much further off; none of those tests was on a magnet."}, "notes": ["Perturbation theory here doesn't take r²SCAN with spin, so the electronic permittivity, on which k² and g rest in part, is HSE06's. In our tests HSE06's electronic permittivity was 5% below the measured one in MnO, and 7 to 25% below PBEsol+U's in four oxides.", "The coefficients are the independent ones of one domain, in Voigt's notation, with x along a and y in the plane of a and b. e is for a held strain, and d for a free crystal. Both change sign in the inverted crystal.", "The remaining notes are on the crystal's structure and ground state.", "r²SCAN+U can choose the wrong magnetic order, or give one to a crystal that really has none."], "caution": "Some of these results are doubtful; see the notes after them.", "values": {"largest_longitudinal_e_C_per_m2": 0.02, "largest_longitudinal_d_pC_per_N": 0.3, "largest_shear_d_pC_per_N": 0.3, "size_of_hydrostatic_d_pC_per_N": 0.1, "largest_longitudinal_g_mV_m_per_N": 5.4, "largest_thickness_coupling_k2_percent": 0.0, "largest_shear_thickness_coupling_k2_percent": 0.0, "largest_clamped_film_e31f_C_per_m2": 0.03, "largest_harvesting_figure_GPa": 0.01, "e_C_per_m2": {"e15": 0.0, "e31": -0.02, "e33": 0.02}, "d_pC_per_N": {"d15": -0.1, "d31": -0.2, "d33": 0.3}, "elastic_constants_GPa": {"C11": 129, "C12": 108, "C13": 83.2, "C33": 194, "C44": 32.7, "C66": 93.2}}, "structure": {"cell": {"a": 4.777, "c": 9.474}, "sites": [["Mg", "2a", 0, 0, 0], ["Ni", "2a", 0, 0, 0.3347], ["Pd", "2a", 0, 0, 0.6672], ["F", "4c", 0.1824, 0.1824, 0.1665], ["F", "4c", 0.2031, 0.2031, 0.8461], ["F", "4c", 0.2052, 0.2052, 0.4895]], "relaxed_in": "r²SCAN+U (U = 2.4 eV on Ni)", "starting_structure": "a calculated one from the Alexandria database"}, "ground_state": {"method": "r²SCAN+U", "program": "dft", "energy_above_hull_meV_per_atom": 20, "magnetic_order": "antiferromagnetic"}, "notes_on_the_results": {"notes": ["The longitudinal e is largest in size along c, at +0.02 C/m². Of that, +0.02 comes from the electrons with the atoms held, and 0.00 from the atoms' shifts.", "A plate's most nearly longitudinal thickness vibration has a coupling k² of under 0.1%, however the plate is cut. A shear thickness vibration's k² is under 0.1% in any cut.", "In a film that its substrate holds in the plane, the transverse coefficient e₃₁,f, which is the charge on its faces for a stretch in the plane, is up to 0.03 C/m² in size, with the film's normal along (x, y, z) = (0.16, 0.16, 0.98). The harvesting figure e₃₁,f²/ε is under 0.1 GPa.", "In size, the largest longitudinal d is 0.3 pC/N, along c. The largest voltage coefficient g of a plate with electrodes on its faces, which is d over the free crystal's permittivity, both along its normal, is 5.4 mV m/N, along c. The largest shear coefficient of any cut is 0.3 pC/N in size, with the field along any direction 33° from c, and the shear in a plane that contains the field. The hydrostatic coefficient, which is the polarisation that an equal pressure on all sides gives, is 0.1 pC/N in size. For a field along the polar axis, in whichever sense gives the larger result, the least of the three principal strain coefficients is −0.2 pC/N. That is no further from zero than its error of 0.8 pC/N, so its sign isn't settled.", "No total e here reaches 0.1 C/m², and two programs' values can differ by 0.02 C/m², so e and the figures that follow from it are rough.", "For comparison, the crystal was relaxed again and calculated wholly in PBEsol, with a U of 6.2 eV on Ni and 3.5 eV on Pd. Its volume there is 0.3% larger. Its gap on the k-mesh is then 2.47 eV. That gives a largest longitudinal e of 0.03 C/m² and d of 0.3 pC/N. That relaxation, and any run in PBEsol with phonons or Berry phases, count in this record's times, but not in its values.", "The remaining notes are on the crystal's structure and ground state.", "The crystal has moments on Pd, which has no U, and in our tests on such compounds the gap in r²SCAN+U was typically a third of HSE06's."]}, "run_times": {"this_property": ["r²SCAN+U finite-difference Γ-point phonons with their ground state (18 atoms, 64 k-points, spin-polarised): 8.0 min on 16 vCPUs (Intel Xeon).", "r²SCAN+U single point with Berry-phase polarisation, 10 runs (18 atoms, 108 k-points, spin-polarised): 52 s to 1.7 min each on 4 vCPUs (Intel Xeon), summing to 13 min.", "r²SCAN+U single point with Berry-phase polarisation, 17 runs (18 atoms, 108 k-points, spin-polarised): 19 to 49 s each on 16 vCPUs (Intel Xeon), summing to 9.1 min.", "HSE06 single point (18 atoms, 18 k-points, spin-polarised): 34 s on 16 vCPUs (Intel Xeon).", "HSE06 DFPT permittivity and Born charges with their ground state (18 atoms, 18 k-points, further k-points of its own for the field's response, spin-polarised): 10 min on 16 vCPUs (Intel Xeon).", "PBEsol+U single point, 2 runs (18 atoms, spin-polarised): 32 s (75 k-points) and 72 s (192 k-points) on 4 vCPUs (Intel Xeon).", "PBEsol+U relaxation (18 atoms, 75 k-points, spin-polarised, 5 steps): 15 s on 16 vCPUs (Intel Xeon).", "PBEsol+U single point with band energies, 6 runs (18 atoms, 192 k-points, spin-polarised): from 18 s to 32 s (both of those: bands at 17 k-points) on 16 vCPUs, summing to 2.5 min.", "PBEsol+U DFPT Γ-point phonons, permittivity and Born charges with their ground state (18 atoms, 64 k-points, further k-points of its own for the field's response, spin-polarised): 3.0 min on 16 vCPUs (Intel Xeon).", "PBEsol+U single point with Berry-phase polarisation, 3 runs (18 atoms, 108 k-points, spin-polarised): 63 to 72 s each on 4 vCPUs (Intel Xeon), summing to 3.4 min.", "PBEsol+U single point with Berry-phase polarisation, 2 runs (18 atoms, 108 k-points, spin-polarised): 20 to 26 s each on 16 vCPUs.", "Together these used 10 vCPU-hours."]}}